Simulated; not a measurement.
{"formula": "Cs2PbBrCl3", "space_group": "I4mm", "property": "effective masses", "method": {"name": "r²SCAN+rVV10 without spin–orbit coupling or phonons, as the bare bands' conductivity masses, averaged over each edge's carriers at 300 K", "program": "The DFT code and BoltzTraP2 26.3.1", "known_error": "Without spin–orbit coupling, masses in compounds of Tl, Pb, Bi, Po or At can be far off, and in our tests on two lead chalcogenides were about four times the measured ones or more."}, "notes": ["A carrier's mass is the harmonic mean over directions.", "The distance to the next band is the least at one k-point, among the states within 0.1 eV of the edge.", "Spin–orbit coupling on its heavy atoms can change the masses markedly.", "Values are capped at 50 mₑ. A heavier mass is only rough, and the interpolation's noise can make it far too light.", "Coordinates of k are in the reciprocal axes of the conventional cell.", "The remaining notes are on the crystal's structure and ground state.", "Without spin–orbit coupling, the gap in r²SCAN+rVV10 of a halide of Tl or Pb is typically about 10% too narrow.", "With spin–orbit coupling a gap in r²SCAN+rVV10 is usually too narrow, so it needn't be nearer the real one than the gap without."], "values": {"electron_mass_mₑ": 0.4, "electron_masses_by_direction_mₑ": {"in the ab plane": 0.28, "along c": 3.5}, "electron_density_of_states_mass_mₑ": 0.87, "effective_density_of_conduction_states_at_300_K_per_cm3": 2e+19, "conduction_bottom_at": "zone-boundary point k = (0.5, 0.5, 0)", "distance_to_the_next_conduction_band_eV": 0.0, "hole_mass_mₑ": 0.38, "hole_masses_by_direction_mₑ": {"in the ab plane": 0.26, "along c": "over 50"}, "hole_density_of_states_mass_mₑ": 1.1, "effective_density_of_valence_states_at_300_K_per_cm3": 2.9e+19, "valence_top_at": "zone-boundary point k = (0.5, 0.5, 0)", "distance_to_the_next_valence_band_eV": 1.35}, "structure": {"cell": {"a": 5.595, "c": 17.595}, "sites": [["Cs", "2a", 0, 0, 0], ["Cs", "2a", 0, 0, 0.2755], ["Pb", "2a", 0, 0, 0.6305], ["Br", "2a", 0, 0, 0.802], ["Cl", "2a", 0, 0, 0.4697], ["Cl", "4b", 0, 0.5, 0.1339]], "relaxed_in": "r²SCAN+rVV10", "starting_structure": "a calculated one from the Open Quantum Materials Database"}, "ground_state": {"method": "r²SCAN+rVV10", "program": "dft", "energy_above_hull_meV_per_atom": 22, "magnetic_order": "none"}, "notes_on_the_results": {"notes": ["Holes, whose edge lies at the zone-boundary point k = (0.5, 0.5, 0): 0.26 mₑ in the ab plane and 2600 along c, with a harmonic mean of 0.38. Their density-of-states mass, with all bands and valleys, is 1.11 mₑ. At the edge's own wavevector, the next band lies 1.44 eV lower. Among the states within 0.1 eV of the edge, that vertical distance falls to about 1.35 eV."]}, "run_times": {"this_property": ["r²SCAN+rVV10 single point with band energies (7 atoms, 32 k-points, bands at 30 k-points): 20 s on 4 vCPUs (Intel Xeon).", "r²SCAN+rVV10 single point with band energies, 5 runs (7 atoms, 32 k-points): from 8 s (bands at 254 k-points) to 17 s (bands at 320 k-points) on 16 vCPUs (Intel Xeon), summing to 65 s.", "BoltzTraP2, band interpolation and Boltzmann transport (7 atoms, 3 bands, 530 irreducible k-points): 12 s on 4 vCPUs (AMD EPYC).", "Together these used 19 vCPU-minutes."]}}